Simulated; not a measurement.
{"material": "amorphous SiO₂/largely crystalline HfO₂ with an oxide layer of Pa", "family": "dipole layers between amorphous silica and largely crystalline hafnia", "design": {"dopant": "Pa", "codopant": null, "share": 50}, "added_cations_1e14_per_cm2": {"Pa": 7.26}, "method": "Learned potentials made this structure. NEP89 quenched the two films, and PET-MAD relaxed them, and then, with every mass set to 25 u, melted the middle of the stack at 5000 K, held it at 3200 K for 4.5 ps, cooled it to 1400 K in 9 ps and then to 100 K, and relaxed it. r²SCAN at 500 eV (PAW, Γ point, dipole correction) then relaxed it for up to 12 steps, towards 0.12 eV/Å. Atoms tagged 0 stayed where the potentials put them, and those tagged 2 moved as one body. The undoped stacks' and crystalline oxides' values were calculated beforehand in the DFT code, with the same PAW files. A threshold shift is the vacuum step of a blank, which is the same stack with a layer of HfO₂, less this stack's.", "check_against_measurements": "This method missed its check: for six elements, differences between mean shifts were 0.32 V off, where 0.25 was allowed and predicting no change gives 0.44. That supports a large change's direction, and not its size. The other quantities are unchecked. No measured shift was compared for Pa.", "limits": "There is no silicon channel, gate metal or fixed charge, and the layer was put at the interface by hand. The potentials have no explicit long-range electrostatics. PET-MAD's energies favour large dipoles more than r²SCAN's do, so it probably exaggerates differences between layers. The slab's free faces can set its gap. The melt's height is fixed by an assumed volume for each oxide, which the added thickness mostly repeats.", "note": "This is one small glass. Its step scatters from glass to glass by 0.6 to 1.2 V, depending on the layer, so only the mean of many is a prediction. A state's shares are as the DFT code divides it among the atoms, and another division would give other shares.", "zero_of_the_shifts": "The blank only adds HfO₂ to HfO₂, which should shift nothing, yet its vacuum step lies 0.26 ± 0.05 V from that of the stack with no layer, for an unknown cause. So the zero of these shifts is unsure by about that much, and those from the blank were mostly more negative than the measured ones.", "threshold_shift_of_all_cells_V": {"mean": -0.263, "standard_error": 0.056, "cells": 127, "mean_from_the_stack_with_no_layer": 0.001}, "r2SCAN": {"vacuum_step_hafnia_less_silica_eV": -0.954, "slab_gap_eV": 2.467, "highest_filled_state_shares": {"O": 0.94, "Si": 0.0, "Hf": 0.05, "Pa": 0.0}, "lowest_empty_state_shares": {"O": 0.12, "Si": 0.0, "Hf": 0.0, "Pa": 0.87}, "threshold_shift_V": -0.412, "largest_force_left_eV_per_angstrom": 0.107, "dopants": {"Pa": {"effective_coordination_number": 5.27, "oxygen_bond_angstrom": 2.175, "share_of_its_oxygens_on_Si": 0.41, "share_of_its_oxygens_on_Hf": 0.41}}, "Si_O_Si_bridges": 41, "oxygens_on_one_Si": 14, "O_O_bonds": 0}, "structure_from_the_learned_potentials": {"cell_angstrom": [10.5, 10.5, 30.0], "elements": "O O O O O Si Si O Si Si Si Si O O O O O O Si O O O Si O Si Si O Si Si O O O O O O Si O O O O Si O O O O Si Si Si O O O Si Si Si O O O O O O O Si O O O Si O O Si Si O O Hf O O O Hf Hf O O O O Hf O O Hf O O Hf O Hf O O O Hf O O O O O Hf Hf O O O O O O O Hf O O O O O O O Hf Hf Hf Hf O O O O O Hf O O Hf Hf O O Hf Hf O O Hf Hf O Hf Hf O O Pa O O O O O O O Pa Pa O Pa O O O Pa O O O O Pa O O O O O Pa Pa", "tags": "0001110111010010110000111011001110100011000101001010110000100111100011111221121121211121112222111222211222222112111211222111222222121121121112211111111111111111111111111111", "positions_angstrom": [[0.65, 7.372, 8.698], [7.923, 1.244, 8.927], [8.606, 9.774, 5.914], [2.248, 5.88, 11.198], [2.852, 9.997, 10.978], [8.099, 6.468, 9.984], [7.054, 9.508, 6.357], [6.837, 6.09, 10.942], [8.06, 2.825, 9.303], [6.045, 4.626, 11.044], [3.577, 5.791, 7.289], [3.669, 9.379, 12.244], [9.646, 9.429, 8.222], [1.666, 3.479, 5.362], [8.889, 7.876, 10.238], [0.365, 2.667, 7.46], [3.124, 9.892, 17.208], [0.571, 7.754, 12.274], [6.63, 6.561, 7.092], [2.725, 1.775, 6.984], [2.504, 6.864, 6.69], [7.392, 6.573, 8.537], [1.682, 2.842, 11.646], [1.056, 1.373, 11.373], [9.01, 1.071, 15.328], [6.426, 0.661, 8.664], [5.904, 0.458, 10.176], [9.534, 4.162, 11.32], [10.016, 9.482, 6.654], [9.395, 3.806, 5.589], [9.286, 2.879, 10.342], [6.815, 3.494, 10.169], [5.682, 1.229, 12.697], [0.58, 0.2, 6.471], [8.469, 2.38, 14.589], [1.262, 1.297, 7.473], [8.175, 3.65, 7.902], [7.003, 2.709, 5.663], [9.867, 10.427, 14.478], [4.624, 4.874, 10.369], [0.353, 3.848, 6.314], [1.536, 0.612, 8.902], [5.041, 6.431, 7.381], [2.753, 2.722, 12.826], [3.737, 4.37, 6.543], [1.933, 6.886, 12.416], [5.783, 1.675, 5.972], [3.136, 2.977, 5.978], [9.27, 5.384, 10.244], [4.432, 2.27, 5.245], [1.906, 8.427, 15.317], [7.929, 3.869, 6.316], [3.039, 4.898, 10.197], [1.47, 0.141, 10.438], [6.676, 9.743, 7.93], [6.801, 7.912, 6.187], [5.627, 1.62, 7.607], [6.175, 0.134, 5.531], [1.834, 6.162, 13.841], [0.434, 5.36, 6.93], [0.163, 8.031, 6.237], [10.165, 8.49, 9.416], [0.312, 9.507, 10.496], [5.734, 4.562, 12.624], [3.29, 7.811, 12.484], [0.928, 6.899, 7.143], [2.892, 5.455, 8.721], [7.207, 5.324, 6.205], [6.26, 0.033, 11.754], [1.171, 6.972, 15.145], [2.437, 3.403, 10.311], [1.451, 5.867, 16.285], [9.78, 3.088, 18.218], [1.39, 0.193, 22.742], [10.134, 8.298, 24.752], [6.996, 4.339, 20.215], [6.411, 7.858, 18.978], [3.137, 1.61, 23.225], [5.924, 9.168, 17.425], [10.16, 1.487, 21.121], [6.638, 0.24, 24.697], [1.506, 0.987, 18.754], [10.135, 6.858, 23.228], [8.402, 1.65, 18.818], [6.559, 6.555, 17.312], [8.358, 5.683, 20.576], [4.886, 7.973, 22.938], [1.768, 8.856, 19.967], [1.216, 0.215, 20.566], [0.142, 9.03, 17.552], [4.886, 9.446, 24.327], [8.397, 5.444, 22.743], [3.136, 0.24, 24.698], [8.383, 7.97, 22.941], [2.94, 2.627, 19.007], [3.126, 1.016, 20.986], [4.963, 6.264, 19.175], [6.632, 8.299, 24.755], [4.886, 2.724, 22.935], [6.638, 5.489, 24.697], [4.886, 4.196, 24.326], [1.2, 5.258, 20.615], [1.207, 3.296, 17.694], [10.139, 5.489, 24.702], [3.136, 5.491, 24.7], [3.137, 8.3, 24.753], [8.397, 0.193, 22.743], [1.389, 5.443, 22.743], [10.138, 0.238, 24.7], [10.385, 7.998, 19.243], [9.842, 9.62, 20.279], [8.387, 2.722, 22.94], [3.078, 6.284, 21.019], [8.437, 7.23, 19.168], [3.691, 7.33, 17.376], [1.386, 7.971, 22.942], [9.826, 4.465, 19.754], [3.176, 7.485, 19.316], [3.135, 6.861, 23.227], [6.634, 6.86, 23.228], [1.387, 9.446, 24.328], [4.634, 8.784, 19.959], [0.427, 3.786, 14.823], [1.33, 6.5, 19.028], [4.891, 0.197, 22.742], [10.138, 3.049, 24.75], [8.387, 9.444, 24.327], [6.635, 3.05, 24.751], [1.389, 2.721, 22.938], [1.389, 4.195, 24.327], [8.381, 0.566, 20.512], [3.139, 3.049, 24.752], [5.921, 8.389, 14.494], [5.206, 5.03, 20.702], [6.636, 1.612, 23.227], [10.192, 6.692, 21.128], [4.697, 1.171, 18.799], [8.39, 4.195, 24.327], [5.009, 0.188, 20.551], [6.588, 1.358, 21.164], [2.068, 3.978, 16.022], [10.138, 1.608, 23.226], [4.888, 5.446, 22.741], [1.75, 3.45, 20.316], [4.312, 8.695, 15.935], [5.033, 0.622, 15.728], [10.071, 7.196, 14.786], [3.559, 4.092, 17.642], [3.429, 10.21, 13.61], [7.792, 0.274, 16.037], [5.25, 9.236, 11.913], [6.949, 5.228, 14.988], [5.926, 6.552, 13.553], [6.381, 0.931, 17.437], [8.972, 4.244, 16.9], [4.131, 1.781, 14.172], [8.622, 4.438, 12.608], [4.531, 6.358, 15.109], [0.507, 3.915, 11.922], [9.304, 8.694, 13.156], [10.014, 1.481, 16.573], [4.011, 3.707, 15.173], [2.3, 1.644, 15.634], [6.655, 6.814, 21.095], [9.029, 4.485, 14.776], [6.248, 3.001, 17.065], [7.76, 9.999, 12.162], [8.005, 7.196, 13.082], [6.959, 9.818, 19.684], [4.331, 3.449, 20.156], [1.242, 0.004, 16.581], [5.36, 5.014, 16.794]]}, "structure_after_r2SCAN": {"cell_angstrom": [10.5, 10.5, 30.0], "elements": "O O O O O Si Si O Si Si Si Si O O O O O O Si O O O Si O Si Si O Si Si O O O O O O Si O O O O Si O O O O Si Si Si O O O Si Si Si O O O O O O O Si O O O Si O O Si Si O O Hf O O O Hf Hf O O O O Hf O O Hf O O Hf O Hf O O O Hf O O O O O Hf Hf O O O O O O O Hf O O O O O O O Hf Hf Hf Hf O O O O O Hf O O Hf Hf O O Hf Hf O O Hf Hf O Hf Hf O O Pa O O O O O O O Pa Pa O Pa O O O Pa O O O O Pa O O O O O Pa Pa", "tags": "0001110111010010110000111011001110100011000101001010110000100111100011111221121121211121112222111222211222222112111211222111222222121121121112211111111111111111111111111111", "positions_angstrom": [[0.65, 7.372, 8.698], [7.923, 1.244, 8.927], [8.606, 9.774, 5.914], [2.611, 5.688, 11.251], [2.824, 9.87, 10.912], [8.117, 6.428, 9.965], [7.054, 9.508, 6.357], [6.86, 6.024, 10.92], [8.153, 2.797, 9.283], [6.097, 4.537, 10.964], [3.577, 5.791, 7.289], [3.688, 9.301, 12.176], [9.646, 9.429, 8.222], [1.666, 3.479, 5.362], [8.898, 7.847, 10.248], [0.365, 2.667, 7.46], [2.981, 9.739, 17.119], [0.689, 7.531, 12.035], [6.63, 6.561, 7.092], [2.725, 1.775, 6.984], [2.504, 6.864, 6.69], [7.392, 6.573, 8.537], [1.779, 2.803, 11.595], [1.105, 1.34, 11.382], [8.928, 0.848, 15.205], [6.426, 0.661, 8.664], [5.897, 0.476, 10.172], [9.642, 4.122, 11.235], [10.016, 9.482, 6.654], [9.395, 3.806, 5.589], [9.455, 2.856, 10.224], [6.985, 3.405, 10.252], [5.692, 1.115, 12.732], [0.58, 0.2, 6.471], [8.46, 2.17, 14.435], [1.262, 1.297, 7.473], [8.175, 3.65, 7.902], [7.003, 2.709, 5.663], [9.794, 10.209, 14.364], [4.799, 4.639, 10.047], [0.353, 3.848, 6.314], [1.536, 0.612, 8.902], [5.041, 6.431, 7.381], [2.818, 2.653, 12.801], [3.737, 4.37, 6.543], [2.062, 6.736, 12.332], [5.783, 1.675, 5.972], [3.136, 2.977, 5.978], [9.308, 5.364, 10.197], [4.432, 2.27, 5.245], [1.9, 8.28, 15.239], [7.929, 3.869, 6.316], [3.207, 4.744, 10.103], [1.472, 0.112, 10.425], [6.676, 9.743, 7.93], [6.801, 7.912, 6.187], [5.627, 1.62, 7.607], [6.175, 0.134, 5.531], [1.898, 6.038, 13.767], [0.434, 5.36, 6.93], [0.163, 8.031, 6.237], [10.165, 8.484, 9.412], [0.257, 9.522, 10.52], [5.626, 4.528, 12.495], [3.359, 7.738, 12.488], [0.928, 6.899, 7.143], [2.892, 5.455, 8.721], [7.207, 5.324, 6.205], [6.277, -0.02, 11.721], [1.147, 6.836, 15.013], [2.576, 3.261, 10.242], [1.267, 5.699, 16.144], [9.712, 2.82, 18.173], [1.224, -0.041, 22.634], [9.968, 8.064, 24.644], [6.825, 4.127, 20.126], [6.27, 7.641, 18.876], [2.971, 1.375, 23.118], [5.774, 8.943, 17.303], [9.994, 1.271, 21.001], [6.472, 0.006, 24.589], [1.302, 0.788, 18.634], [9.969, 6.624, 23.121], [8.258, 1.405, 18.698], [6.456, 6.32, 17.256], [8.202, 5.465, 20.47], [4.719, 7.738, 22.83], [1.621, 8.647, 19.852], [1.053, -0.011, 20.468], [0.018, 8.826, 17.448], [4.72, 9.212, 24.219], [8.231, 5.21, 22.635], [2.97, 0.006, 24.59], [8.217, 7.736, 22.833], [2.828, 2.428, 18.902], [2.963, 0.789, 20.864], [4.801, 6.021, 19.047], [6.466, 8.065, 24.647], [4.72, 2.49, 22.827], [6.472, 5.255, 24.59], [4.72, 3.961, 24.218], [1.044, 5.042, 20.51], [1.098, 3.092, 17.568], [9.973, 5.255, 24.594], [2.97, 5.257, 24.592], [2.971, 8.066, 24.645], [8.231, -0.042, 22.635], [1.222, 5.209, 22.635], [9.972, 0.004, 24.592], [10.238, 7.791, 19.121], [9.69, 9.39, 20.195], [8.221, 2.487, 22.832], [2.923, 6.067, 20.912], [8.294, 7.034, 19.084], [3.585, 7.143, 17.272], [1.22, 7.737, 22.834], [9.663, 4.247, 19.646], [3.024, 7.26, 19.208], [2.969, 6.626, 23.12], [6.468, 6.626, 23.121], [1.221, 9.211, 24.22], [4.485, 8.559, 19.856], [0.366, 3.591, 14.676], [1.179, 6.283, 18.921], [4.725, -0.037, 22.634], [9.972, 2.814, 24.642], [8.221, 9.21, 24.22], [6.469, 2.816, 24.643], [1.223, 2.487, 22.83], [1.223, 3.96, 24.219], [8.227, 0.33, 20.42], [2.973, 2.815, 24.644], [5.82, 8.307, 14.35], [5.041, 4.826, 20.602], [6.47, 1.377, 23.119], [10.034, 6.46, 21.021], [4.575, 0.958, 18.702], [8.224, 3.961, 24.219], [4.843, -0.037, 20.454], [6.429, 1.117, 21.058], [1.962, 3.783, 15.925], [9.972, 1.374, 23.118], [4.722, 5.211, 22.633], [1.561, 3.228, 20.16], [4.222, 8.496, 15.84], [4.933, 0.406, 15.7], [10.109, 7.165, 14.519], [3.437, 3.906, 17.57], [3.403, 10.16, 13.516], [7.668, 0.133, 15.916], [5.259, 9.179, 11.802], [6.944, 5.088, 14.848], [5.952, 6.48, 13.472], [6.296, 0.731, 17.381], [8.879, 3.906, 16.822], [4.119, 1.672, 14.181], [8.72, 4.323, 12.531], [4.567, 6.269, 15.029], [0.642, 3.939, 11.79], [9.402, 8.579, 12.904], [9.945, 1.232, 16.452], [3.938, 3.659, 15.114], [2.312, 1.556, 15.553], [6.491, 6.601, 20.977], [8.97, 4.248, 14.713], [6.097, 2.78, 16.881], [7.785, 9.93, 12.071], [7.977, 7.214, 12.993], [6.8, 9.623, 19.531], [4.145, 3.236, 20.109], [1.161, -0.171, 16.523], [5.244, 4.815, 16.694]]}, "run_times": ["melt and quench of 2 cells with the learned potential PET-MAD, 64 runs (172 atoms): 2,159 to 5,336 s each on 4 vCPUs (AMD EPYC, Intel Xeon).", "r²SCAN relaxation, 128 runs (172 atoms): 265 to 5,356 s each on 16 vCPUs (AMD EPYC, Intel Xeon).", "HSE06 single point, 4 runs (172 atoms): 489 to 1,378 s each on 16 vCPUs (AMD EPYC, Intel Xeon)."]}